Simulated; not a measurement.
{"formula": "Rb3La2UTe6", "space_group": "C2/m", "property": "orbital make-up of the electronic states", "method": {"name": "r²SCAN+rVV10, with Löwdin's projections of the states", "program": "our DFT code", "known_error": "In our tests on 61 crystals, our DFT code and VASP agreed within 0.05 eV on a centre and 1 point on a share nine times in ten, but another choice of orbitals often changes a share by 10 to 60% of itself, and typically moves a centre by 0.1 eV, or by 0.3 for an early metal's d and 0.7 for a metal's p."}, "notes": ["Our DFT code projects the states on free atoms' orbitals, made orthogonal by Löwdin's method, and our own script averages over energy, so counts and shares are approximate.", "A shell's centre is the mean energy of the middle 80% of its filled states, over all its element's atoms, and its marks are the means around their 10% and 90% points. Its count includes its share of the bonds, so a formally empty shell has one too.", "Energies are from the valence-band top, and states are counted down to −12 eV, or −17 for Rb 4p, La 5d, U 6d, Te 5s and Te 5p. A shell may have gaps between its marks, so its centre is a mean and needn't be a level. Weight in a distant band can pull a mark far out, and the centre too.", "In reality the 5f states of U are much changed by spin–orbit coupling and by correlation, which are left out, so their figures are only a rough guide.", "The shares of the highest filled and the lowest empty state are means over any states that are degenerate with them. Those within 0.3 eV can differ, since a flatter band nearby can outweigh that state.", "The rest of the states lies in shells that aren't named, such as most elements' outer s, or in no orbital, as between the atoms. Most metals' empty p shells aren't projected on, so their neighbours' counts and shares take in part of that weight.", "The d shells of La and U are wide enough to take in part of the neighbours' states, so their weight in the filled states can be too high.", "The f shell of La is empty in the free atom, so its count is mixed in from other states, and its weight in the filled states depends much on the projection.", "r²SCAN puts the empty f levels of La too low, so their share of the lowest empty states can be too high.", "These states are calculated without spin–orbit coupling, which would split Rb 4p and Te 5p.", "The remaining notes are on the crystal's structure and ground state.", "A partly filled 5f shell has several states in r²SCAN, and a calculation can end in one that is up to 0.1 eV per atom above the lowest, with another gap and another ranking of the magnetic orders.", "The ground state's moments on uranium are the spins alone, without the orbital moments that spin–orbit coupling brings. The real moments on uranium, and their order, may be quite different, or they may vanish.", "With moments on an open 5f shell, the gap in r²SCAN+rVV10 was typically one to two thirds of HSE06's in our tests, both without spin–orbit coupling, which may narrow them.", "With spin–orbit coupling a gap in r²SCAN+rVV10 is usually too narrow, so it needn't be nearer the real one than the gap without.", "r²SCAN+rVV10 can choose the wrong magnetic order, or give one to a crystal that really has none."], "caution": "The crystal's structure or ground state is in some doubt; see the notes after the results.", "structure": {"cell": {"a": 8.113, "b": 14.053, "c": 8.847, "beta": 107.8}, "sites": [["Rb", "2a", 0, 0, 0], ["Rb", "4g", 0, 0.332, 0], ["La", "4h", 0, 0.1665, 0.5], ["U", "2d", 0, 0.5, 0.5], ["Te", "4i", 0.2406, 0, 0.7097], ["Te", "8j", 0.2344, 0.3353, 0.7091]], "relaxed_in": "r²SCAN+rVV10", "starting_structure": "a calculated one from the Alexandria database"}, "values": {"filled_shells": {"Rb 4p": {"electrons_per_atom": 6.0, "centre_eV": -12.09, "lower_mark_eV": -12.2, "upper_mark_eV": -11.7}, "La 5d": {"electrons_per_atom": 1.8, "centre_eV": null, "lower_mark_eV": null, "upper_mark_eV": -2.2}, "La 4f": {"electrons_per_atom": 0.2, "centre_eV": -2.05, "lower_mark_eV": -3.9, "upper_mark_eV": -1.5}, "U 6d": {"electrons_per_atom": 1.9, "centre_eV": null, "lower_mark_eV": null, "upper_mark_eV": -2.3}, "U 5f": {"electrons_per_atom": 3.2, "centre_eV": -0.11, "lower_mark_eV": -1.3, "upper_mark_eV": 0.0}, "Te 5s": {"electrons_per_atom": 1.7, "centre_eV": -10.91, "lower_mark_eV": -11.6, "upper_mark_eV": -10.7}, "Te 5p": {"electrons_per_atom": 4.8, "centre_eV": -2.56, "lower_mark_eV": -3.5, "upper_mark_eV": -1.8}}, "shares_within_0.3_eV_of_the_valence_band_top_percent": {"U 5f": 94, "Te 5p": 3, "La 5d": 2, "the rest": 1}, "shares_within_0.3_eV_of_the_conduction_band_bottom_percent": {"La 5d": 51, "U 6d": 21, "Te 5p": 7, "La 4f": 3, "U 5f": 2, "the rest": 15}, "shares_of_the_highest_filled_state_percent": {"U 5f": 92, "Te 5p": 6, "La 4f": 1}, "shares_of_the_lowest_empty_state_percent": {"La 5d": 51, "U 6d": 25, "Te 5p": 6, "the rest": 17}, "other_spins_edge_below_the_valence_band_top_eV": 1.39, "other_spins_edge_above_the_conduction_band_bottom_eV": 0.13, "top_and_bottom_have_opposite_spins": false}, "ground_state": {"method": "r²SCAN+rVV10", "program": "our DFT code", "energy_above_hull_meV_per_atom": 0, "magnetic_order": "ferromagnetic", "kind_of_order_is_decided_in_this_method": false}, "notes_on_the_results": {"notes": ["Part of La 5d lies far down, among the s bands, which pull its lower mark down to −9.3 eV, and can pull its centre too, which comes out at −3.29 eV, so neither is given as a value.", "Part of U 6d lies far down, among the s bands, which pull its lower mark down to −10.9 eV, and can pull its centre too, which comes out at −3.66 eV, so neither is given as a value.", "The highest energy at which Rb 4p holds most of the states is −11.96 eV, and the next band begins 0.40 eV above that.", "The remaining notes are on the crystal's structure and ground state.", "The magnetic order is undecided, since the lowest states are too close to rank with confidence.", "The gap depends on the order: in r²SCAN+rVV10 and on the same k-points, another state, with opposed spins and no net moment, has a gap that is 0.05 eV wider.", "The magnetic order is in doubt, since the runs that ranked the orders may have filled the orbitals differently."]}, "run_times": {"this_property": ["Our DFT code, r²SCAN+rVV10 single point with density of states (12 atoms, 100 k-points, 448-point k-mesh for the density of states, spin-polarised): 11 min on 16 vCPUs (Intel Xeon)."]}}